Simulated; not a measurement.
{"formula": "Sr2MgNi3As4", "space_group": "P-4m2", "property": "relaxed structure and formation energy", "method": {"name": "r²SCAN", "program": "dft", "known_error": "On compounds other than oxides and halides in our tests, it missed measured formation enthalpies by 0.06 eV per atom and volumes by 1.6% on average. Its competing phases and elements may have used any of our builds. Put on one zero, their energies agreed within 0.13 meV per atom in nine of ten, but about one magnetic run in fifty ended in another state."}, "notes": ["A learned potential took the relaxation's first steps, and DFT finished it. No distortion of lower symmetry was looked for, except any that an order of spins or orbitals brings, so the crystal may be unstable against one.", "The hull is built from a list of measured and predicted phases of these elements, in the same method. Most of those were relaxed by a learned potential and then loosely by DFT, which in a few left the potential's cell as it was.", "In our tests the cohesive energies of 22 transition metals missed by 0.4 eV per atom on average, and a compound carries its elements' errors in proportion.", "The states at the Fermi level are averaged over about 0.1 eV.", "A label such as Ni1 counts that element's sites, in the structure's order.", "Our list of phases has no other structure of this formula, so none was compared."], "values": {"formation_energy_eV_per_atom": -0.757, "energy_above_hull_meV_per_atom": 80, "cohesive_energy_eV_per_atom": 3.83, "band_gap_eV": 0.0, "states_at_fermi_level_per_eV_per_atom": 0.4, "unenhanced_sommerfeld_coefficient_mJ_per_K2_per_mol_of_atoms": 0.93, "density_g_per_cm3": 6.09, "volume_Å3_per_atom": 18.4, "magnetic_order": "none", "dimensions_of_bonding": 3, "is_polar": false, "nearest_neighbours_Å": {"Ni–As": 2.4, "Mg–As": 2.6, "Sr–As": 3.21}, "neighbours": {"Sr": "8 As (4 at 3.21 and 4 at 3.24 Å)", "Mg": "4 As at 2.60 Å and 4 Ni at 3.02 Å [MgAs₄ tetrahedron]", "Ni1": "4 As at 2.60 Å and 4 Mg at 3.02 Å [NiAs₄ tetrahedron]", "Ni2": "5 As (4 at 2.40 and 1 at 2.47 Å) [distorted NiAs₅ square pyramid]", "As1 and As2": "4 Ni at 2.40 Å and 4 Sr at 3.21 Å", "As3": "3 Ni (1 at 2.47 and 2 at 2.60 Å), 2 Mg at 2.60 Å and 4 Sr at 3.24 Å"}, "shortest_distances_of_other_pairs_Å": {"Sr–Ni": 3.28, "Sr–Mg": 3.41, "Ni–Ni": 3.73}, "lowest_mixture_of_other_formulas": [{"formula": "SrNi2As2", "space_group": "I4/mmm", "share_of_atoms": 0.75, "formation_energy_eV_per_atom": -0.729, "structure_is_from": "the Materials Project"}, {"formula": "SrMg2As2", "space_group": "P-3m1", "share_of_atoms": 0.25, "formation_energy_eV_per_atom": -1.161, "structure_is_from": "the Materials Project"}], "energy_above_that_mixture_meV_per_atom": 80}, "structure": {"cell": {"a": 4.266, "c": 10.111}, "sites": [["Sr", "2g", 0, 0.5, 0.2633], ["Mg", "1a", 0, 0, 0], ["Ni", "1b", 0.5, 0.5, 0], ["Ni", "2g", 0, 0.5, 0.6087], ["As", "1c", 0.5, 0.5, 0.5], ["As", "1d", 0, 0, 0.5], ["As", "2g", 0, 0.5, 0.8533]], "relaxed_in": "r²SCAN", "before_relaxation": {"source": "a calculated one from the Alexandria database", "space_group": "P-4m2", "cell": {"a": 4.29, "c": 10.223}, "sites": [["Sr", "2g", 0, 0.5, 0.263], ["Mg", "1a", 0, 0, 0], ["Ni", "1b", 0.5, 0.5, 0], ["Ni", "2g", 0, 0.5, 0.6116], ["As", "1c", 0.5, 0.5, 0.5], ["As", "1d", 0, 0, 0.5], ["As", "2g", 0, 0.5, 0.8522]]}}, "notes_on_the_results": {"notes": ["Through its 8 As, Sr shares faces with 4 Sr and 5 Ni, edges with 4 Sr, 2 Mg and 2 Ni, and corners with 4 Sr, 4 Mg and 8 Ni. Through its 4 As, Mg shares edges with 4 Sr and 4 Ni, and corners with 8 Sr, 4 Mg (Mg–As–Mg 110°) and 4 Ni. Through its 4 As, Ni1 shares edges with 4 Sr and 4 Mg, and corners with 8 Sr and 8 Ni (Ni–As–Ni 110 to 125°). Through its 5 As, Ni2 shares faces with 5 Sr, edges with 4 Ni, and corners with 4 Sr, 2 Mg and 6 Ni (Ni–As–Ni 125°).", "The formation energy is relative to fcc Sr (ferromagnetic in r²SCAN, unlike the real metal; the moments lower that metal by about 8 meV per Sr atom), hcp Mg, ferromagnetic fcc Ni and black As (not its usual form).", "No lower state came from starting with parallel or opposed spins."]}, "run_times": {"relaxation_and_ground_state": ["The learned potential PET-OMat, first guess at the structure, which DFT may not use (10 atoms): 11 s on 4 vCPUs (AMD EPYC).", "r²SCAN single point, 9 runs (10 atoms): from 14 s (196 k-points, light settings) to 31 s (192 k-points, spin-polarised, light settings) on 4 vCPUs (AMD EPYC), summing to 3.2 min.", "r²SCAN single point, 3 runs (20 atoms, spin-polarised, light settings): from 22 s (100 k-points) to 35 s (128 k-points) on 16 vCPUs (AMD EPYC), summing to 84 s.", "r²SCAN relaxation (10 atoms, 196 k-points, 5 steps): 25 s on 4 vCPUs (AMD EPYC).", "r²SCAN single point with band energies (10 atoms, 256 k-points, bands at 126 k-points): 16 s on 16 vCPUs (AMD EPYC).", "Together these used 42 vCPU-minutes."]}}